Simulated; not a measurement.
{"formula": "Sr2Pt2GaSn3", "space_group": "Cm", "property": "Bader charges", "method": {"name": "r²SCAN, with Bader's analysis of the density", "program": "our DFT code", "known_error": "In our tests on over 100 crystals, our DFT code's and VASP's mean charges of an element differed by 0.01 e in the median, and by about 0.3 e at most, in perchlorates, where our DFT code's match a calculation with all the electrons."}, "notes": ["Sites are numbered by element in the order of the structure's list, and are given only where an element's atoms differ by 0.05 e or more.", "A Bader charge is not an oxidation state: in a salt it's usually smaller, and in an alloy it also counts how the atoms share the space.", "Our own script averages the atoms' charges, and gives any maximum of the density on a bond between two like atoms of a non-metal or metalloid to those atoms.", "Electrons between the atoms, as in an electride, count as an atom's unless the density has a maximum there.", "The values leave out spin–orbit coupling."], "structure": {"cell": {"a": 11.783, "b": 4.361, "c": 7.561, "beta": 89.99}, "sites": [["Sr", "2a", 0, 0, 0], ["Sr", "2a", 0.1216, 0, 0.4812], ["Pt", "2a", 0.2685, 0, 0.0116], ["Pt", "2a", 0.8405, 0, 0.4988], ["Ga", "2a", 0.7298, 0, 0.1963], ["Sn", "2a", 0.4, 0, 0.7038], ["Sn", "2a", 0.4078, 0, 0.2997], ["Sn", "2a", 0.7061, 0, 0.8053]], "relaxed_in": "r²SCAN", "starting_structure": "a calculated one from the Open Quantum Materials Database"}, "values": {"mean_charges_e": {"Sr": 1.38, "Pt": -1.47, "Ga": 0.13, "Sn": 0.02}, "charges_of_unlike_sites_e": {"Sn1": 0.06, "Sn2": -0.02, "Sn3": 0.02}, "mean_basin_volumes_Å3": {"Sr": 19.7, "Pt": 26.9, "Ga": 20.1, "Sn": 27.0}}, "ground_state": {"method": "r²SCAN", "program": "our DFT code", "energy_above_hull_meV_per_atom": 28, "magnetic_order": "none"}, "run_times": {"this_property": ["Our DFT code, r²SCAN single point with Bader charges (8 atoms, 540 k-points): 23 s on 16 vCPUs (AMD EPYC)."]}}